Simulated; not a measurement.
{"formula": "Sr7W4O19", "space_group": "C2/m", "property": "electronic permittivity and Born charges", "method": {"name": "HSE06 perturbation theory, with the ions held, on the structure from r²SCAN", "program": "dft", "known_error": "In our tests of HSE06 on 19 crystals without moments, the electronic permittivity was typically 2% from the measured one, and at worst 35% too low."}, "notes": ["Those differ slightly, which adds to the error of any difference between the runs, and can by itself fail a check.", "The indices and the reflectance, at normal incidence, hold well below the gap and above the vibrations, and the polarisability is by Clausius and Mossotti's relation. A single permittivity is a mean over directions, and the single index and the reflectance follow from the mean electronic permittivity. The principal indices are listed lowest first, and the birefringence is their spread.", "Tensors have x along a and y in the plane of a and b, and a Born tensor is that of the atom at its site's listed position, with a row for each direction of the field. An element's sites are numbered in the structure's order.", "The values leave out spin–orbit coupling.", "The remaining notes are on the crystal's structure and ground state.", "In a wide-gap oxide of Ti, V, Nb, Ta, Mo or W, the gap in r²SCAN is typically 0 to 15% below the measured edge of absorption, by our tests."], "caution": "Some of these results are doubtful; see the notes after them.", "structure": {"cell": {"a": 13.728, "b": 5.597, "c": 10.442, "beta": 98.17}, "sites": [["Sr", "2a", 0, 0, 0], ["Sr", "4i", 0.0829, 0, 0.6615], ["Sr", "4i", 0.2924, 0, 0.9125], ["Sr", "4i", 0.3604, 0, 0.5474], ["W", "4i", 0.1748, 0, 0.2825], ["W", "4i", 0.4638, 0, 0.1808], ["O", "2b", 0, 0.5, 0], ["O", "4i", 0.1007, 0, 0.4277], ["O", "4i", 0.1949, 0, 0.1118], ["O", "4i", 0.4535, 0, 0.3559], ["O", "8j", 0.0713, 0.2598, 0.2149], ["O", "8j", 0.1219, 0.2549, 0.8706], ["O", "8j", 0.2426, 0.2582, 0.6539]], "relaxed_in": "r²SCAN", "starting_structure": "a calculated one from the Materials Project"}, "values": {"electronic_permittivity": 4.03, "refractive_index": 2.01, "principal_refractive_indices": [1.965, 2.018, 2.038], "birefringence": 0.073, "reflectance_below_the_gap": 0.112, "electronic_polarisability_Å3_per_formula_unit": 47.6, "electronic_permittivity_tensor": [[3.87, 0, 0.04], [0, 4.15, 0], [0.04, 0, 4.06]], "born_charges_e": [{"site": "Sr1", "mean": 2.46, "tensor": [[1.7, 0, 0.18], [0, 3.0, 0], [0.24, 0, 2.67]]}, {"site": "Sr2", "mean": 2.77, "tensor": [[2.92, 0, -0.49], [0, 2.79, 0], [-0.24, 0, 2.6]]}, {"site": "Sr3", "mean": 2.8, "tensor": [[3.19, 0, -0.08], [0, 2.6, 0], [-0.11, 0, 2.62]]}, {"site": "Sr4", "mean": 2.64, "tensor": [[2.19, 0, 0.39], [0, 2.44, 0], [0.09, 0, 3.29]]}, {"site": "W1", "mean": 6.65, "tensor": [[6.19, 0, 0.43], [0, 7.37, 0], [0.43, 0, 6.39]]}, {"site": "W2", "mean": 7.11, "tensor": [[6.43, 0, 0.07], [0, 7.65, 0], [0.25, 0, 7.24]]}, {"site": "O1", "mean": -2.8, "tensor": [[-1.79, 0, 0.74], [0, -1.62, 0], [1.41, 0, -5.01]]}, {"site": "O2", "mean": -2.46, "tensor": [[-2.31, 0, 0.71], [0, -1.76, 0], [1.14, 0, -3.31]]}, {"site": "O3", "mean": -2.26, "tensor": [[-1.77, 0, 0.85], [0, -1.64, 0], [0.4, 0, -3.37]]}, {"site": "O4", "mean": -2.32, "tensor": [[-1.72, 0, 0.9], [0, -1.47, 0], [0.4, 0, -3.76]]}, {"site": "O5", "mean": -2.8, "tensor": [[-2.95, 1.46, -0.54], [1.96, -3.67, 0.71], [-0.81, 0.78, -1.79]]}, {"site": "O6", "mean": -2.29, "tensor": [[-2.28, 1.09, -0.42], [0.82, -2.86, 0.43], [-0.27, 0.34, -1.74]]}, {"site": "O7", "mean": -2.28, "tensor": [[-2.31, -0.97, -0.65], [-0.76, -2.81, -0.66], [-0.52, -0.61, -1.73]]}]}, "ground_state": {"method": "r²SCAN", "program": "dft", "energy_above_hull_meV_per_atom": 4, "magnetic_order": "none"}, "notes_on_the_results": {"notes": ["The field's k-mesh was a little too coarse. So HSE06's response is corrected by two thirds of the change that r²SCAN shows from that mesh to a converged one, since HSE06's electronic permittivity changed by about that share in our tests. Uncorrected, the mean electronic permittivity is 4.00.", "The structure's stability wasn't tested in HSE06. In r²SCAN a vibration at Γ is imaginary, at 37i cm⁻¹."]}, "run_times": {"this_property": ["HSE06 single point (30 atoms, 9 k-points): 20 s on 16 vCPUs (AMD EPYC).", "HSE06 DFPT permittivity and Born charges with their ground state (30 atoms, 9 k-points): 11 min on 16 vCPUs (AMD EPYC).", "r²SCAN DFPT permittivity and Born charges with their ground state (30 atoms, 9 k-points): 75 s on 16 vCPUs (AMD EPYC).", "r²SCAN DFPT permittivity and Born charges with their ground state (30 atoms, 30 k-points, further k-points of its own for the field's response): 38 s on 16 vCPUs (AMD EPYC).", "Together these used 3.6 vCPU-hours."]}}